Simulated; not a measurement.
{"material": "Pm-3m MgAg(111) on P6₃/mmc ZrNi₃(0001)", "family": "joints between two conductors", "design": {"substrate": "ZrNi3", "film": "MgAg", "fit": 1}, "method": "One abrupt interface between two stoichiometric slabs in vacuum, at 0 K, with the film strained to the substrate. Indices are on the axes of each space group's standard setting. Each crystal was relaxed beforehand in r²SCAN+rVV10 in VASP. The learned potential PET-MAD ranked its faces and endings, and with D3 chose the arrangement, and but for magnetic metals and some other magnets set the film's thinning and inner displacements and each slab's far face, which DFT holds as they are. r²SCAN+rVV10 in our DFT code (PAW, 480 eV, dipole correction) relaxed up to 6 Å on each side of the interface, and the same atoms of each slab alone, for up to three pairs of endings. The values are those of the pair with the highest work of separation less the cost of its two cuts, which is the potential's less what the bare slabs gain in DFT.", "check_against_measurements": {"summary": "The works were compared with published values for 30 pairs. The 6 pairs of solid elements, whose values rest on estimated surface energies, were 0.27 J/m² off (root mean square), but the 24 of a metal on a carbide, nitride or boride, mostly measured as liquid drops and then raised by 28% (the median by which the solid metals' calculated surface energies exceed their liquids' measured surface tensions), were 1.3 J/m² too high on average, and their differences hardly beat predicting none (1.15 against 1.26 J/m²). The work functions of 41 faces, nearly all of elements, were 0.31 eV off, and 0.11 eV too low on average. Works between other compounds, and the distance, are unchecked. About a fifth of the library was added after this comparison: most of its magnets, ordered alloys and semimetals, every crystal of over 24 atoms, and those with Pr, Nd or a noble gas.", "properties": {"work of separation": {"bar": "missed, with an error in a change of 1.18 J/m², against a bar of 0.45 and 1.44 for predicting no change", "least_change_taken_as_resolved": "1.45 J/m²"}, "contact potential": {"bar": "missed, with an error in a change of 0.41 eV, against a bar of 0.30 and 0.82 for predicting no change", "least_change_taken_as_resolved": "0.45 eV"}}}, "warnings": ["Nothing tests how far the two crystals would react in time, or whether this interface could be grown. Other faces, endings or oxygen contents can give very different values."], "substrate": {"formula": "ZrNi3", "space_group": "P6_3/mmc", "lattice_lengths_A": [5.248, 5.248, 4.263], "face": "(0001)", "cells_in_the_ending": 1, "outer_planes_before_relaxing": "ZrNi₃, ZrNi₃ at 2.1 Å", "on_the_relaxed_bare_face": "each element's outermost atom lies at a depth of 0.0 Å for Zr and 0.0 Å for Ni", "bare_work_function_eV": 4.7}, "film": {"formula": "MgAg", "space_group": "Pm-3m", "lattice_lengths_A": [3.286, 3.286, 3.286], "face": "(111)", "cells_in_the_ending": 1, "outer_planes_before_relaxing": "Ag, Mg at 0.9 Å, Ag at 1.9 Å, Mg at 2.8 Å", "on_the_relaxed_bare_face": "each element's outermost atom lies at a depth of 0.0 Å for Ag and 0.7 Å for Mg", "note": "The lattice lengths are the unstrained crystal's, and the bare levels the strained film's.", "bare_work_function_eV": 3.91}, "fit": "4 cells of MgAg(111) on 3 of ZrNi₃(0001), with [1-10] along [1-100], in 71.6 Å² and 128 atoms; the film is strained by −2.2% and −2.2% in the plane and +1.3% along its normal", "values": {"work_of_separation_J_per_m2": 2.64, "shortest_distance_across_A": 2.57, "contact_potential_eV": -0.8}, "standard_errors": {}, "definitions": {"work_of_separation_J_per_m2": "The energy to part the interface into two relaxed slabs, with the film still strained.", "shortest_distance_across_A": "The shortest distance between an atom of the substrate and one of the film.", "contact_potential_eV": "The film's work function less the substrate's, on the bare faces that join."}, "search": ["the learned potential PET-MAD, with D3's dispersion, relaxed 32 placings of 2 pairs of endings, and has a work of separation of 2.90 J/m² for this one", "ZrNi₃ ends, before relaxing and in one cell of its face, in ZrNi₃, ZrNi₃ at 2.1 Å", "MgAg ends, before relaxing and in one cell of its face, in Ag, Mg at 0.9 Å, Ag at 1.9 Å, Mg at 2.8 Å"], "other_endings": ["in the same DFT with MgAg ending in Mg, Ag at 0.9 Å, Mg at 1.9 Å, Ag at 2.8 Å, which ranks 0.21 J/m² behind: contact potential −1.31 eV and work of separation 2.42 J/m², with a bare work function of 3.39 eV for MgAg and Mg–Ni nearest across (its joined cell's furthest atom, of Ag, moved 0.62 Å)"], "bonding": "shortest distance across 2.57 Å (Ag–Ni, the film's atom first); contacts within 1.17 times their covalent radii and 0.7 Å of both atoms' shortest: Ag–Ni 12.6 per nm² at 2.57–2.67 Å, Mg–Ni 11.2 per nm² at 2.68–3.10 Å, Ag–Zr 4.2 per nm² at 2.83 Å, Mg–Zr 4.2 per nm² at 3.19–3.20 Å", "structure": {"cell_A": [[0.0, 9.09, 0.0], [-7.872, -4.545, 0.0], [0.0, 0.0, 38.4]], "symbols": "Zr Ni Ni Ni Zr Ni Ni Ni Zr Ni Ni Ni Zr Ni Ni Ni Zr Ni Ni Ni Zr Ni Ni Ni Zr Ni Ni Ni Zr Ni Ni Ni Zr Ni Ni Ni Zr Ni Ni Ni Zr Ni Ni Ni Zr Ni Ni Ni Zr Ni Ni Ni Zr Ni Ni Ni Zr Ni Ni Ni Zr Ni Ni Ni Zr Ni Ni Ni Zr Ni Ni Ni Mg Ag Mg Ag Mg Ag Mg Ag Mg Ag Mg Ag Mg Ag Mg Ag Mg Ag Mg Ag Mg Ag Mg Ag Mg Ag Mg Ag Mg Ag Mg Ag Mg Ag Mg Ag Mg Ag Mg Ag Mg Ag Mg Ag Mg Ag Mg Ag Mg Ag Mg Ag Mg Ag Mg Ag", "substrate_atoms": 72, "positions_from_the_learned_potential_A": [[-5.25, 3.03, 6.79], [-3.95, 0.75, 6.84], [-2.62, 3.05, 6.84], [-1.3, 0.75, 6.84], [-2.62, 1.52, 8.92], [-3.86, 3.83, 8.9], [-5.25, 1.43, 8.9], [-6.64, 3.83, 8.9], [-5.25, 3.03, 11.02], [-4.03, 0.7, 11.04], [-2.62, 3.14, 11.04], [-1.22, 0.7, 11.04], [-2.63, 1.51, 13.16], [-3.85, 3.83, 13.16], [-5.25, 1.42, 13.16], [-6.64, 3.84, 13.16], [-5.25, 3.03, 15.31], [-4.05, 0.69, 15.28], [-2.61, 3.13, 15.29], [-1.22, 0.72, 15.29], [-2.69, 1.49, 17.31], [-3.81, 3.81, 17.42], [-5.28, 1.39, 17.42], [-6.65, 3.88, 17.41], [-7.87, -1.51, 6.79], [-6.58, 5.29, 6.84], [-5.25, -1.49, 6.84], [-3.92, 5.3, 6.84], [-5.25, -3.03, 8.92], [-6.48, -0.71, 8.9], [-7.87, -3.12, 8.9], [-1.39, 3.83, 8.9], [-7.87, -1.52, 11.02], [-6.66, -3.84, 11.04], [-5.25, -1.4, 11.04], [-3.84, 5.25, 11.04], [-5.25, 6.06, 13.16], [-6.47, -0.71, 13.15], [-7.87, -3.13, 13.15], [-1.4, 3.84, 13.15], [-0.0, 3.03, 15.29], [-6.65, -3.83, 15.29], [-5.26, -1.43, 15.29], [-3.82, 5.24, 15.28], [-5.19, 6.0, 17.33], [-6.57, -0.73, 17.44], [-7.84, -3.04, 17.45], [-1.34, 3.77, 17.44], [-2.62, -1.51, 6.79], [-1.33, 5.29, 6.84], [-0.0, 7.6, 6.84], [-6.54, 0.75, 6.84], [-0.0, 6.06, 8.92], [-1.24, -0.71, 8.9], [-2.62, 5.97, 8.9], [-4.01, -0.71, 8.9], [-2.62, 7.58, 11.02], [-1.41, 5.25, 11.04], [-7.87, 3.14, 11.04], [-6.47, 0.7, 11.04], [-7.87, 1.52, 13.16], [-1.22, -0.7, 13.15], [-2.62, 5.95, 13.15], [-4.03, -0.71, 13.15], [-2.62, 7.57, 15.27], [-1.38, 5.25, 15.29], [-0.0, 7.71, 15.28], [-6.48, 0.69, 15.29], [-7.85, 1.59, 17.32], [-1.27, -0.7, 17.39], [-2.6, 6.0, 17.39], [-4.01, -0.76, 17.39], [-6.58, -3.78, 31.61], [-5.27, 3.03, 30.6], [-0.02, 7.57, 29.74], [-6.58, -3.79, 28.75], [-5.27, 3.03, 27.78], [-0.02, 7.58, 26.85], [-6.58, -3.79, 25.91], [-5.27, 3.03, 24.94], [-0.02, 7.58, 23.97], [-6.58, -3.79, 23.04], [-5.27, 3.03, 22.1], [-0.07, 7.55, 21.0], [-6.58, 5.28, 20.08], [-5.27, 3.03, 19.41], [-6.58, 0.76, 31.61], [-5.27, -1.51, 30.6], [-0.02, 3.03, 29.74], [-6.58, 0.76, 28.75], [-5.27, -1.51, 27.78], [-0.02, 3.03, 26.85], [-6.58, 0.76, 25.91], [-5.27, -1.51, 24.94], [-0.02, 3.03, 24.0], [-6.58, 0.77, 23.06], [-5.27, -1.5, 22.2], [-0.02, 3.03, 21.11], [-6.56, 0.77, 20.1], [-5.32, -1.45, 19.6], [-2.65, -1.51, 31.61], [-1.33, 5.3, 30.6], [-3.96, 5.3, 29.74], [-2.65, -1.51, 28.75], [-1.33, 5.3, 27.78], [-3.96, 5.3, 26.85], [-2.65, -1.51, 25.91], [-1.33, 5.3, 24.94], [-3.96, 5.31, 23.97], [-2.65, -1.52, 22.96], [-1.33, 5.3, 22.2], [-3.96, 5.37, 21.0], [-2.64, -1.52, 19.57], [-1.36, 5.23, 19.6], [-2.65, 3.03, 31.61], [-1.33, 0.76, 30.6], [-3.96, 0.76, 29.74], [-2.65, 3.03, 28.75], [-1.33, 0.76, 27.78], [-3.96, 0.76, 26.85], [-2.65, 3.03, 25.91], [-1.33, 0.76, 24.94], [-3.95, 0.76, 23.96], [-2.66, 3.03, 23.04], [-1.33, 0.76, 22.21], [-3.89, 0.73, 20.98], [-2.67, 3.05, 20.07], [-1.25, 0.77, 19.6]], "relaxed_positions_A": [[-5.25, 3.03, 6.79], [-3.95, 0.75, 6.84], [-2.62, 3.05, 6.84], [-1.3, 0.75, 6.84], [-2.62, 1.52, 8.92], [-3.86, 3.83, 8.9], [-5.25, 1.43, 8.9], [-6.64, 3.83, 8.9], [-5.25, 3.03, 11.02], [-4.03, 0.7, 11.04], [-2.62, 3.14, 11.04], [-1.22, 0.7, 11.04], [-2.63, 1.52, 13.14], [-3.85, 3.83, 13.16], [-5.25, 1.42, 13.16], [-6.64, 3.84, 13.16], [-5.25, 3.03, 15.3], [-4.04, 0.69, 15.27], [-2.61, 3.13, 15.28], [-1.23, 0.72, 15.29], [-2.7, 1.5, 17.3], [-3.82, 3.82, 17.41], [-5.28, 1.4, 17.4], [-6.64, 3.87, 17.4], [-7.87, -1.51, 6.79], [-6.58, 5.29, 6.84], [-5.25, -1.49, 6.84], [-3.92, 5.3, 6.84], [-5.25, -3.03, 8.92], [-6.48, -0.71, 8.9], [-7.87, -3.12, 8.9], [-1.39, 3.83, 8.9], [-7.87, -1.52, 11.02], [-6.66, -3.84, 11.04], [-5.25, -1.4, 11.04], [-3.84, 5.25, 11.04], [-5.25, 6.06, 13.14], [-6.47, -0.7, 13.16], [-7.87, -3.14, 13.16], [-1.4, 3.84, 13.16], [0.0, 3.03, 15.28], [-6.65, -3.83, 15.28], [-5.26, -1.43, 15.29], [-3.83, 5.24, 15.27], [-5.2, 6.01, 17.31], [-6.55, -0.72, 17.42], [-7.85, -3.06, 17.43], [-1.34, 3.77, 17.43], [-2.62, -1.51, 6.79], [-1.33, 5.29, 6.84], [-0.0, 7.6, 6.84], [-6.54, 0.75, 6.84], [-0.0, 6.06, 8.92], [-1.24, -0.71, 8.9], [-2.62, 5.97, 8.9], [-4.01, -0.71, 8.9], [-2.62, 7.58, 11.02], [-1.41, 5.25, 11.04], [-7.87, 3.14, 11.04], [-6.47, 0.7, 11.04], [-7.87, 1.52, 13.14], [-1.22, -0.7, 13.16], [-2.62, 5.95, 13.16], [-4.02, -0.71, 13.15], [-2.62, 7.57, 15.27], [-1.38, 5.25, 15.29], [-0.0, 7.69, 15.28], [-6.48, 0.7, 15.28], [-7.85, 1.58, 17.32], [-1.27, -0.71, 17.39], [-2.6, 6.0, 17.38], [-4.0, -0.75, 17.38], [-6.58, -3.77, 31.69], [-5.27, 3.04, 30.67], [-0.02, 7.59, 29.82], [-6.58, -3.78, 28.83], [-5.27, 3.04, 27.86], [-0.02, 7.59, 26.93], [-6.58, -3.78, 25.98], [-5.27, 3.04, 25.02], [-0.03, 7.58, 24.03], [-6.59, -3.79, 23.09], [-5.27, 3.03, 22.15], [-0.1, 7.56, 21.07], [-6.55, 5.27, 20.11], [-5.27, 3.03, 19.4], [-6.58, 0.77, 31.69], [-5.27, -1.5, 30.67], [-0.02, 3.04, 29.82], [-6.58, 0.77, 28.83], [-5.27, -1.5, 27.86], [-0.02, 3.04, 26.93], [-6.58, 0.77, 25.98], [-5.27, -1.5, 25.02], [-0.02, 3.04, 24.06], [-6.56, 0.77, 23.12], [-5.28, -1.51, 22.25], [-0.03, 3.02, 21.16], [-6.57, 0.8, 20.13], [-5.32, -1.42, 19.6], [-2.64, -1.5, 31.69], [-1.33, 5.32, 30.67], [-3.96, 5.31, 29.82], [-2.64, -1.5, 28.83], [-1.33, 5.31, 27.86], [-3.96, 5.31, 26.93], [-2.64, -1.5, 25.98], [-1.33, 5.31, 25.02], [-3.95, 5.32, 24.03], [-2.65, -1.51, 22.96], [-1.31, 5.3, 22.25], [-3.94, 5.37, 21.07], [-2.64, -1.52, 19.56], [-1.38, 5.21, 19.6], [-2.64, 3.04, 31.69], [-1.33, 0.77, 30.67], [-3.96, 0.77, 29.82], [-2.64, 3.04, 28.83], [-1.33, 0.77, 27.86], [-3.96, 0.77, 26.93], [-2.64, 3.04, 25.98], [-1.33, 0.77, 25.02], [-3.95, 0.76, 24.03], [-2.65, 3.06, 23.09], [-1.33, 0.78, 22.25], [-3.91, 0.7, 21.07], [-2.7, 3.03, 20.11], [-1.23, 0.76, 19.6]], "largest_force_eV_per_A": 0.021}, "run_times": ["structure search with the learned potential PET-MAD and D3 (128 atoms): 190 s on 16 vCPUs (AMD EPYC).", "r²SCAN+rVV10 relaxation of a slab in our DFT code, 5 runs (56 to 128 atoms): 44 to 317 s each on 16 vCPUs (AMD EPYC, Intel Xeon).", "r²SCAN+rVV10 single point of a slab in our DFT code, 5 runs (56 to 128 atoms): 40 to 389 s each on 16 vCPUs (AMD EPYC)."]}